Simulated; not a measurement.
{"formula": "CaNiRuSi2", "space_group": "I-4m2", "property": "relaxed structure and formation energy", "method": {"name": "r²SCAN", "program": "dft", "known_error": "On alloys and other crystals with few anions or none in our tests, it missed measured formation enthalpies by 0.05 eV per atom and volumes by 1.5% on average. Its competing phases and elements may have used any of our builds. Put on one zero, their energies agreed within 0.13 meV per atom in nine of ten, but about one magnetic run in fifty ended in another state."}, "notes": ["A learned potential took the relaxation's first steps, and DFT finished it. No distortion of lower symmetry was looked for, except any that an order of spins or orbitals brings, so the crystal may be unstable against one.", "The hull is built from a list of measured and predicted phases of these elements, in the same method. Most of those were relaxed by a learned potential and then loosely by DFT, which in a few left the potential's cell as it was.", "In our tests the cohesive energies of 22 transition metals missed by 0.4 eV per atom on average, and a compound carries its elements' errors in proportion.", "The states at the Fermi level are averaged over about 0.1 eV.", "The formation energy is relative to fcc Ca, ferromagnetic fcc Ni, hcp Ru and diamond Si.", "Our list of phases has no other structure of this formula, so none was compared."], "structure": {"cell": {"a": 3.972, "c": 10.081}, "sites": [["Ca", "2a", 0, 0, 0], ["Ni", "2c", 0, 0.5, 0.25], ["Ru", "2d", 0, 0.5, 0.75], ["Si", "4e", 0, 0, 0.3722]], "relaxed_in": "r²SCAN", "before_relaxation": {"source": "a calculated one from the Open Quantum Materials Database", "space_group": "I-4m2", "cell": {"a": 3.998, "c": 10.075}, "sites": [["Ca", "2a", 0, 0, 0], ["Ni", "2c", 0, 0.5, 0.25], ["Ru", "2d", 0, 0.5, 0.75], ["Si", "4e", 0, 0, 0.3739]]}}, "values": {"formation_energy_eV_per_atom": -0.733, "energy_above_hull_meV_per_atom": 0, "cohesive_energy_eV_per_atom": 5.21, "band_gap_eV": 0.0, "states_at_fermi_level_per_eV_per_atom": 0.32, "unenhanced_sommerfeld_coefficient_mJ_per_K2_per_mol_of_atoms": 0.76, "density_g_per_cm3": 5.35, "volume_Å3_per_atom": 15.9, "magnetic_order": "none", "dimensions_of_bonding": 3, "is_polar": false, "nearest_neighbours_Å": {"Ni–Si": 2.34, "Ru–Si": 2.34, "Ca–Si": 3.09}, "neighbours": {"Ca": "8 Si at 3.09 Å, 4 Ni at 3.21 Å and 4 Ru at 3.21 Å", "Ni": "4 Si at 2.34 Å, 4 Ru at 2.81 Å and 4 Ca at 3.21 Å", "Ru": "4 Si at 2.34 Å, 4 Ni at 2.81 Å and 4 Ca at 3.21 Å", "Si": "2 Ni at 2.34 Å, 2 Ru at 2.34 Å, 1 Si at 2.58 Å and 4 Ca at 3.09 Å"}, "shortest_distances_of_other_pairs_Å": {"Ca–Ca": 3.97, "Ni–Ni": 3.97, "Ru–Ru": 3.97}, "lowest_mixture_of_other_formulas": [{"formula": "CaNi2Si2", "space_group": "I4/mmm", "share_of_atoms": 0.5, "formation_energy_eV_per_atom": -0.653, "structure_is_from": "the Materials Project"}, {"formula": "CaRu2Si2", "space_group": "I4/mmm", "share_of_atoms": 0.5, "formation_energy_eV_per_atom": -0.786, "structure_is_by_analogy": true}], "energy_above_that_mixture_meV_per_atom": -13}, "notes_on_the_results": {"notes": ["The relaxed crystal is itself among the listed phases, one from Alexandria.", "No lower state came from starting with parallel or opposed spins."]}, "run_times": {"relaxation_and_ground_state": ["The learned potential PET-OMat, first guess at the structure, which DFT may not use (5 atoms): 8 s on 4 vCPUs (AMD EPYC).", "r²SCAN single point, 10 runs: from 5 s (5 atoms, 392 k-points, light settings) to 17 s (10 atoms, 200 k-points, spin-polarised, light settings) on 4 vCPUs (AMD EPYC), summing to 87 s.", "r²SCAN single point (10 atoms, 288 k-points, spin-polarised, light settings): 12 s on 16 vCPUs (AMD EPYC).", "r²SCAN relaxation (5 atoms, 512 k-points, 5 steps): 13 s on 4 vCPUs (AMD EPYC).", "r²SCAN single point with band energies (5 atoms, 576 k-points, bands at 284 k-points): 13 s on 4 vCPUs (AMD EPYC).", "Together these used 11 vCPU-minutes."]}}